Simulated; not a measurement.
{"material": "amorphous La₀.₆Ta₀.₄O₁.₉ on 4H-SiC", "family": "amorphous insulators on GaN and silicon carbide", "design": {"channel": "4H-SiC", "host": "La", "guest": "Ta", "share": 0.4, "nitrogen": 0}, "what": "one cell of amorphous La₀.₆Ta₀.₄O₁.₉", "formula": "La19Ta13O61", "method": "Quenched from the melt with the learned potential PET-MAD, which also gave the vibrations, and relaxed with its cell in r²SCAN (our DFT code). The gap with vibrations is from one snapshot, so its difference from the gap at rest is noisy. A gap is at Γ. It passes over one filled level for every 20 anions, and up to as many empty ones that are spread over fewer than ten atoms. The optical permittivity is from r²SCAN in VASP.", "check_against_measurements": {"summary": "Barriers for holes were compared with 18 photoemission values from three groups, mostly of simple oxides on GaN. A change of insulator within one group's values was 0.63 eV off, against 1.03 eV for predicting no change, but among the metal oxides alone it was hardly better than predicting no change. Barriers for electrons failed the same check (1.6 eV off, no better than no change), and oxynitrides, the interface's own dipole and the other properties are unchecked.", "properties": {"barrier for holes": {"bar": "missed, with an error in a change of 0.63 eV, where 0.5 was allowed and predicting no change gives 1.03", "least_change_taken_as_resolved": "0.65 eV"}}, "failed": {"barrier for electrons": "an error in a change of 1.63 eV, against a bar of 0.50 and 1.60 for predicting no change"}}, "known_limit": "Against 12 measured cases on GaN and SiC, ten of this method's conduction edges were within about 0.8 eV, as often high as low. MgO's was about 3 eV too low, and that of an oxide of Al and Ti 1.5 eV too high. So a change in the barrier for electrons between insulators was no better than predicting none.", "caveats": ["By our own rule, a cell is partly crystallised if its cations' strongest Bragg peak is over half a perfect crystal's. Glassy ones have 0.15 to 0.4 of it, and some lie between.", "The hybrid's gaps of these glasses can miss those of real films by about 2 eV either way. Silica's is 9.9 eV against a measured 8.9 (Afanas'ev and Stesmans, 2000), and MgO's barriers on GaN are 2.3 eV for holes and 0.1 for electrons, against a measured 1.2 and 2.8 (Supardan and colleagues, 2019)."], "quench_ps": 14.4, "partly_crystallised": false, "density_g_cm3": 7.15, "optical_permittivity_zz": 4.19, "gap_ev": {"r2scan": 4.404, "hse06": 5.519, "dielectric_dependent_pbe0": 6.179, "dielectric_dependent_pbe0_with_vibrations": 5.593}, "cations": {"La": {"anions_around": 7.368, "median_bond_angstrom": 2.525}, "Ta": {"anions_around": 5.846, "median_bond_angstrom": 1.96}}, "largest_force_left_ev_angstrom": 0.038, "structure_from_learned_potential": {"lattice_angstrom": [[11.155, 0.0, 0.0], [0.0, 11.155, 0.0], [0.0, 0.0, 11.155]], "sites_fractional": [["O", 0.7686, 0.4995, 0.368], ["La", 0.6309, 0.7789, 0.1989], ["O", 0.8281, 0.2443, 0.5836], ["O", 0.2283, 0.9457, 0.7951], ["O", 0.7792, 0.8921, 0.8056], ["O", 0.1245, 0.9115, 0.4102], ["O", 0.3357, 0.1819, 0.7095], ["O", 0.2065, 0.2488, 0.077], ["La", 0.7697, 0.1169, 0.2054], ["Ta", 0.4981, 0.0068, 0.3709], ["La", 0.6192, 0.4953, 0.6412], ["Ta", 0.4526, 0.6526, 0.4217], ["O", 0.5286, 0.1749, 0.4153], ["O", 0.8162, 0.019, 0.0309], ["O", 0.3986, 0.7221, 0.5902], ["La", 0.3645, 0.2804, 0.5359], ["Ta", 0.0246, 0.1715, 0.5671], ["La", 0.4902, 0.5493, 0.9261], ["O", 0.8448, 0.4979, 0.5745], ["O", 0.6359, 0.6589, 0.512], ["O", 0.0225, 0.3514, 0.5323], ["O", 0.4296, 0.5208, 0.7228], ["O", 0.197, 0.4984, 0.635], ["La", 0.1386, 0.7819, 0.2472], ["O", 0.9476, 0.9043, 0.2143], ["Ta", 0.6757, 0.169, 0.5316], ["Ta", 0.7327, 0.3717, 0.9736], ["La", 0.9183, 0.9236, 0.4275], ["O", 0.0426, 0.6513, 0.0897], ["O", 0.4448, 0.3259, 0.9062], ["O", 0.4596, 0.4862, 0.4657], ["O", 0.5893, 0.9894, 0.2247], ["La", 0.1918, 0.1461, 0.854], ["La", 0.999, 0.4423, 0.7439], ["O", 0.7825, 0.7635, 0.342], ["La", 0.5942, 0.4077, 0.2648], ["O", 0.9888, 0.1395, 0.1447], ["O", 0.3776, 0.1097, 0.9774], ["La", 0.6294, 0.8556, 0.6026], ["O", 0.0384, 0.2314, 0.7318], ["O", 0.532, 0.9289, 0.8321], ["O", 0.9649, 0.1369, 0.406], ["O", 0.7764, 0.305, 0.1359], ["Ta", 0.8273, 0.6494, 0.4575], ["Ta", 0.9087, 0.6634, 0.9882], ["O", 0.6192, 0.6998, 0.778], ["O", 0.5245, 0.7725, 0.0095], ["O", 0.1691, 0.7467, 0.6588], ["O", 0.6749, 0.4606, 0.8385], ["O", 0.6139, 0.4618, 0.0681], ["Ta", 0.6498, 0.818, 0.8868], ["O", 0.3463, 0.4623, 0.0581], ["Ta", 0.8655, 0.3705, 0.4415], ["La", 0.0026, 0.8439, 0.7586], ["O", 0.4687, 0.9862, 0.5479], ["O", 0.5735, 0.2812, 0.616], ["O", 0.6765, 0.2178, 0.9249], ["O", 0.9787, 0.8294, 0.9666], ["O", 0.2873, 0.651, 0.8657], ["O", 0.6809, 0.0748, 0.6729], ["O", 0.2915, 0.6628, 0.3751], ["La", 0.3334, 0.878, 0.9656], ["Ta", 0.2065, 0.5614, 0.0467], ["O", 0.3409, 0.0158, 0.3283], ["O", 0.4745, 0.2576, 0.1778], ["La", 0.2663, 0.9228, 0.5745], ["La", 0.1635, 0.1299, 0.2843], ["La", 0.1516, 0.4836, 0.3998], ["O", 0.9715, 0.3801, 0.3135], ["La", 0.9999, 0.3545, 0.1003], ["O", 0.0165, 0.0427, 0.8964], ["O", 0.8516, 0.5094, 0.0303], ["O", 0.5115, 0.8252, 0.3855], ["Ta", 0.9868, 0.9799, 0.0613], ["O", 0.7372, 0.2674, 0.3831], ["O", 0.1812, 0.1304, 0.5321], ["Ta", 0.3738, 0.2727, 0.0494], ["O", 0.9881, 0.6459, 0.4062], ["O", 0.8494, 0.7737, 0.5771], ["O", 0.9396, 0.6405, 0.8258], ["O", 0.966, 0.0198, 0.6275], ["O", 0.1607, 0.9551, 0.1038], ["La", 0.513, 0.1472, 0.8039], ["O", 0.1571, 0.4908, 0.1898], ["O", 0.2735, 0.7141, 0.0945], ["La", 0.8389, 0.1198, 0.8238], ["O", 0.5264, 0.6138, 0.2718], ["O", 0.7018, 0.0162, 0.4443], ["O", 0.1127, 0.4686, 0.9361], ["O", 0.7569, 0.7438, 0.0162], ["O", 0.8896, 0.323, 0.9023], ["Ta", 0.2903, 0.6253, 0.6954], ["O", 0.2435, 0.3029, 0.3695]]}, "structure_after_r2scan": {"lattice_angstrom": [[11.062, -0.142, 0.064], [-0.142, 11.212, -0.287], [0.064, -0.287, 11.183]], "sites_fractional": [["O", 0.7815, 0.4935, 0.3651], ["La", 0.6352, 0.7861, 0.194], ["O", 0.8336, 0.2414, 0.5805], ["O", 0.2288, 0.9456, 0.7927], ["O", 0.7751, 0.8995, 0.7882], ["O", 0.1077, 0.8934, 0.4239], ["O", 0.3288, 0.1986, 0.7272], ["O", 0.2038, 0.2555, 0.0858], ["La", 0.7002, 0.1254, 0.1379], ["Ta", 0.4923, 0.999, 0.3888], ["La", 0.6312, 0.5125, 0.6471], ["Ta", 0.4628, 0.6535, 0.4224], ["O", 0.5161, 0.1685, 0.4315], ["O", 0.7282, 0.9469, 0.0311], ["O", 0.4108, 0.7167, 0.6006], ["La", 0.3631, 0.3084, 0.5671], ["Ta", 0.039, 0.1721, 0.5646], ["La", 0.5029, 0.5606, 0.9295], ["O", 0.8516, 0.4985, 0.5712], ["O", 0.6502, 0.6631, 0.5087], ["O", 0.03, 0.3487, 0.5344], ["O", 0.4334, 0.511, 0.7242], ["O", 0.2134, 0.4883, 0.6292], ["La", 0.1284, 0.7596, 0.2645], ["O", 0.9667, 0.9004, 0.2067], ["Ta", 0.6698, 0.1758, 0.5317], ["Ta", 0.7353, 0.3776, 0.9752], ["La", 0.9036, 0.9399, 0.4144], ["O", 0.0447, 0.664, 0.0764], ["O", 0.4576, 0.3309, 0.9165], ["O", 0.4744, 0.4896, 0.4632], ["O", 0.5715, 0.9854, 0.2347], ["La", 0.1838, 0.1372, 0.8653], ["La", 0.0051, 0.4398, 0.7441], ["O", 0.7998, 0.7522, 0.3269], ["La", 0.6047, 0.4177, 0.2681], ["O", 0.9304, 0.1259, 0.1091], ["O", 0.3763, 0.1197, 0.9794], ["La", 0.6273, 0.8567, 0.6197], ["O", 0.0472, 0.2312, 0.733], ["O", 0.5306, 0.9326, 0.8409], ["O", 0.9893, 0.1378, 0.4001], ["O", 0.7723, 0.3196, 0.1385], ["Ta", 0.8358, 0.6509, 0.4483], ["Ta", 0.9058, 0.6589, 0.9793], ["O", 0.6239, 0.7053, 0.7864], ["O", 0.5207, 0.7776, 0.0121], ["O", 0.1708, 0.7301, 0.6663], ["O", 0.6824, 0.4552, 0.8385], ["O", 0.6186, 0.4714, 0.0689], ["Ta", 0.6575, 0.84, 0.9031], ["O", 0.3452, 0.4692, 0.062], ["Ta", 0.871, 0.366, 0.4432], ["La", 0.9872, 0.8393, 0.7466], ["O", 0.4592, 0.9776, 0.5633], ["O", 0.5762, 0.2923, 0.6235], ["O", 0.6811, 0.2098, 0.9394], ["O", 0.956, 0.8291, 0.9586], ["O", 0.2978, 0.655, 0.8696], ["O", 0.6731, 0.0864, 0.6745], ["O", 0.2981, 0.6622, 0.3848], ["La", 0.3369, 0.8764, 0.9613], ["Ta", 0.2079, 0.5688, 0.0456], ["O", 0.3323, 0.9947, 0.3421], ["O", 0.4884, 0.2585, 0.1706], ["La", 0.2583, 0.911, 0.5756], ["La", 0.184, 0.1325, 0.2941], ["La", 0.1604, 0.4804, 0.4006], ["O", 0.9812, 0.3685, 0.315], ["La", 0.9964, 0.3503, 0.1031], ["O", 0.9955, 0.0319, 0.8863], ["O", 0.8635, 0.5035, 0.0309], ["O", 0.5203, 0.822, 0.3959], ["Ta", 0.9915, 0.9742, 0.0579], ["O", 0.733, 0.2673, 0.3873], ["O", 0.1958, 0.1296, 0.5325], ["Ta", 0.3767, 0.2836, 0.053], ["O", 0.0001, 0.6325, 0.4019], ["O", 0.8613, 0.7821, 0.5648], ["O", 0.936, 0.6338, 0.8157], ["O", 0.9662, 0.0261, 0.6186], ["O", 0.1586, 0.9871, 0.0723], ["La", 0.5078, 0.1498, 0.8047], ["O", 0.1492, 0.5121, 0.1913], ["O", 0.271, 0.7251, 0.0996], ["La", 0.8443, 0.1304, 0.7991], ["O", 0.5327, 0.6168, 0.2699], ["O", 0.6894, 0.015, 0.4522], ["O", 0.1173, 0.4706, 0.9321], ["O", 0.7462, 0.7138, 0.008], ["O", 0.891, 0.3216, 0.8971], ["Ta", 0.3, 0.6231, 0.6984], ["O", 0.2584, 0.3035, 0.375]]}, "run_times": ["r²SCAN and HSE06 on the channel's crystal in our DFT code (8 atoms): 8 s on 16 vCPUs (Intel Xeon).", "melt, quench and vibrations of the glass with PET-MAD, 6 runs (93 atoms): 707 to 1,874 s each on 4 vCPUs (AMD EPYC, Intel Xeon).", "r²SCAN relaxation of the glass in our DFT code, 6 runs (93 atoms): 169 to 746 s each on 16 vCPUs (AMD EPYC, Intel Xeon).", "levels of the glass in our DFT code, once with HSE06 and twice with dielectric-dependent PBE0, 6 runs (93 atoms): 213 to 417 s each on 16 vCPUs (AMD EPYC, Intel Xeon).", "melt and quench of the insulator on the channel with PET-MAD, 10 runs (267 atoms): 1,206 to 1,917 s each on 16 vCPUs (AMD EPYC).", "r²SCAN relaxation of the stack in our DFT code, 10 runs (363 atoms): 194 to 410 s each on 16 vCPUs (AMD EPYC, Intel Xeon)."]}